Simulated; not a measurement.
{"formula": "C8H6AgNO2", "space_group": "P2_1/c", "property": "electric field gradients and quadrupole couplings", "method": {"name": "r²SCAN+rVV10", "program": "dft", "known_error": "In our tests on 74 crystals, 83 quadrupole couplings of various elements lay typically 10% from the measured ones, and within 25% four times in five, though small ones can be far off."}, "notes": ["The gradients are for atoms at rest. Vzz is the tensor's principal value of largest size. A coupling is the size of eQVzz/h, for the isotope's tabulated quadrupole moment Q (Stone, IAEA, INDC(NDS)-0833, 2021). A site's number counts its element's sites in the structure's order.", "Our tests had no ²H, and no ¹⁴N in a molecule. Where water or a CH₃, NH₃ or NH₄ group turns, a measured coupling is an average, and can be far smaller.", "The remaining notes are on the crystal's structure and ground state.", "r²SCAN+rVV10 puts Cu's and Ag's filled d levels too high, so such a compound's gap is typically 0.6 to 1.1 eV too narrow, and can close."], "caution": "Some of these results are doubtful; see the notes after them.", "structure": {"cell": {"a": 9.715, "b": 11.434, "c": 6.638, "beta": 109.11}, "sites": [["Ag", "4e", 0.2061, 0.1783, 0.0168], ["C", "4e", 0.1285, 0.5771, 0.418], ["C", "4e", 0.1435, 0.697, 0.4172], ["C", "4e", 0.2037, 0.5471, 0.9895], ["C", "4e", 0.2356, 0.08, 0.4969], ["C", "4e", 0.282, 0.7532, 0.0028], ["C", "4e", 0.3073, 0.6276, 0.0073], ["C", "4e", 0.3738, 0.5514, 0.5897], ["C", "4e", 0.3992, 0.6703, 0.5859], ["O", "4e", 0.1357, 0.146, 0.5246], ["O", "4e", 0.35, 0.1181, 0.4747], ["N", "4e", 0.241, 0.5042, 0.5051], ["H", "4e", 0.0231, 0.5368, 0.3447], ["H", "4e", 0.0478, 0.7504, 0.345], ["H", "4e", 0.093, 0.5718, 0.9763], ["H", "4e", 0.4183, 0.5998, 0.029], ["H", "4e", 0.4619, 0.4915, 0.6651], ["H", "4e", 0.5092, 0.7037, 0.6549]], "relaxed_in": "r²SCAN+rVV10", "starting_structure": "a measured one from the Crystallography Open Database"}, "values": {"sites": {"Ag": {"Vzz_1e21_V_per_m2": -22.1, "asymmetry": 0.11}, "C1": {"Vzz_1e21_V_per_m2": 2.87, "asymmetry": 0.9}, "C2": {"Vzz_1e21_V_per_m2": 2.97, "asymmetry": 0.05}, "C3": {"Vzz_1e21_V_per_m2": 2.96, "asymmetry": 0.51}, "C4": {"Vzz_1e21_V_per_m2": 3.55, "asymmetry": 0.41}, "C5": {"Vzz_1e21_V_per_m2": 3.66, "asymmetry": 0.16}, "C6": {"Vzz_1e21_V_per_m2": 3.59, "asymmetry": 0.46}, "C7": {"Vzz_1e21_V_per_m2": 3.03, "asymmetry": 0.86}, "C8": {"Vzz_1e21_V_per_m2": 3.09, "asymmetry": 0.04}, "O1": {"Vzz_1e21_V_per_m2": 9.66, "asymmetry": 0.86, "isotope": "17O", "quadrupole_coupling_size_MHz": 5.98, "highest_NQR_line_MHz": 1.62}, "O2": {"Vzz_1e21_V_per_m2": -12.9, "asymmetry": 0.37, "isotope": "17O", "quadrupole_coupling_size_MHz": 8.02, "highest_NQR_line_MHz": 2.34}, "N": {"Vzz_1e21_V_per_m2": -5.55, "asymmetry": 0.09, "Vzz_axis": "at 58° to its shortest bond (to C)", "isotope": "14N", "quadrupole_coupling_size_MHz": 2.74, "highest_NQR_line_MHz": 2.12}, "H1": {"Vzz_1e21_V_per_m2": 2.84, "asymmetry": 0.07, "isotope": "2H", "quadrupole_coupling_size_MHz": 0.196, "highest_NQR_line_MHz": 0.151}, "H2": {"Vzz_1e21_V_per_m2": 2.82, "asymmetry": 0.07, "isotope": "2H", "quadrupole_coupling_size_MHz": 0.195, "highest_NQR_line_MHz": 0.15}, "H3": {"Vzz_1e21_V_per_m2": 2.68, "asymmetry": 0.06, "isotope": "2H", "quadrupole_coupling_size_MHz": 0.185, "highest_NQR_line_MHz": 0.142}, "H4": {"Vzz_1e21_V_per_m2": 2.64, "asymmetry": 0.03, "isotope": "2H", "quadrupole_coupling_size_MHz": 0.183, "highest_NQR_line_MHz": 0.138}, "H5": {"Vzz_1e21_V_per_m2": 2.84, "asymmetry": 0.08, "isotope": "2H", "quadrupole_coupling_size_MHz": 0.196, "highest_NQR_line_MHz": 0.151}, "H6": {"Vzz_1e21_V_per_m2": 2.8, "asymmetry": 0.07, "isotope": "2H", "quadrupole_coupling_size_MHz": 0.194, "highest_NQR_line_MHz": 0.149}}}, "ground_state": {"method": "r²SCAN+rVV10", "program": "dft", "energy_above_hull_meV_per_atom": 265, "magnetic_order": "none"}, "notes_on_the_results": {"notes": ["Among the atoms of N, Vzz lies along 2 different directions.", "By Löwdin's projections, N's p orbital along the axis of Vzz holds 1.53 electrons, and the two across it 1.21 each on average. These counts move charge from anions to cations, so they compare only between sites with like neighbours, and to about 0.03 electron. In our tests such counts followed large changes of a gradient, but not always those of about 10%.", "Where the asymmetry is near 1, Vzz's sign and axis say little.", "The remaining notes are on the crystal's structure and ground state.", "Its volume ends 6% smaller than in the measured structure from which it began. The calculation leaves out thermal and zero-point expansion."]}, "run_times": {"this_property": ["r²SCAN+rVV10 single point with electric field gradients (72 atoms, 60 k-points): 30 s on 16 vCPUs (AMD EPYC).", "r²SCAN+rVV10 single point (72 atoms, 60 k-points): 47 s on 16 vCPUs (AMD EPYC).", "Together these used 21 vCPU-minutes."]}}